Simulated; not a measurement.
{"formula": "C17H10Br2F2N6", "space_group": "P2_1/m", "property": "refractive index and optical absorption", "method": {"name": "r²SCAN+rVV10 by independent particles, moved to HSE06's gap, without excitons, local fields, phonons or spin–orbit coupling", "program": "dft", "known_error": "In our tests on three crystals of molecules or rare-gas atoms the refractive index was 6 to 9% too high, partly because their relaxed cells are denser than the measured ones."}, "notes": ["Local fields, which are strong in a molecule or a molecular ion, would lower the index most along its bonds, and can halve the birefringence.", "The onsets rest on HSE06's gap, which is too narrow in such crystals, and leave out excitons, which lower a real edge and so take back much of that error, or reverse it. In our two tests, that gap lay 0.3 and 0.4 eV above the measured edge of absorption.", "Coordinates of k are in the reciprocal axes of the conventional cell.", "The remaining notes are on the crystal's structure and ground state.", "In a crystal of molecules, the gap in r²SCAN+rVV10 was typically 35 to 45% narrower than by G₀W₀ in our tests."], "values": {"refractive_index_at_long_wavelengths": 1.84, "electronic_permittivity": 3.39, "refractive_index_at_589_nm": 1.91, "refractive_index_at_589_nm_by_polarisation": {"at 34° from a": 1.75, "along b": 1.97, "at 41° from c": 1.98}, "birefringence_at_long_wavelengths": 0.206, "birefringence_at_589_nm": 0.229, "abbe_number": 17, "onset_of_direct_absorption_at_1_per_μm_eV": 3.61, "onset_above_band_gap_eV": 0.06, "onset_of_direct_absorption_at_10_per_μm_eV": 4.12, "direct_absorption_at_589_nm_per_μm": 0, "efficiency_of_an_ideal_solar_cell_0.5_μm_thick_by_direct_absorption_percent": 0.8}, "structure": {"cell": {"a": 4.476, "b": 33.504, "c": 5.572, "beta": 97}, "sites": [["C", "2e", -0.0459, 0.25, 0.4382], ["C", "4f", 0.0051, 0.1037, 0.8228], ["C", "4f", 0.0814, 0.5738, 0.5751], ["C", "4f", 0.0595, 0.0739, 0.6609], ["C", "4f", 0.1989, 0.6337, 0.2514], ["C", "4f", 0.2852, 0.604, 0.6474], ["C", "4f", 0.3475, 0.6341, 0.4868], ["C", "4f", 0.3024, 0.1931, 0.5708], ["C", "4f", 0.4375, 0.1654, 0.4356], ["H", "4f", 0.0372, 0.5503, 0.6994], ["H", "4f", 0.1198, 0.1038, 1.0049], ["H", "4f", 0.2403, 0.6569, 0.1241], ["H", "4f", 0.3985, 0.604, 0.8305], ["H", "4f", 0.3107, 0.1983, 0.7625], ["N", "4f", 0.1208, 0.2141, 0.4037], ["N", "4f", 0.1443, 0.2011, 0.1763], ["N", "4f", 0.3328, 0.1717, 0.1973], ["Br", "4f", 0.3266, 0.0319, 0.769], ["F", "2e", 0.7048, 0.25, 0.2811], ["F", "2e", 0.8847, 0.25, 0.6649]], "relaxed_in": "r²SCAN+rVV10", "starting_structure": "a measured one from the Crystallography Open Database"}, "ground_state": {"method": "r²SCAN+rVV10", "program": "dft", "energy_above_hull_meV_per_atom": 369, "magnetic_order": "none"}, "notes_on_the_results": {"notes": ["Every transition is moved up by 0.75 eV, which makes the least direct gap 3.60 eV, as in HSE06. The band gap in HSE06 is 3.56 eV, and without phonons nothing is absorbed between the two.", "The transition across r²SCAN+rVV10's least direct gap, at the zone-boundary point k = (0.5, 0, 0), is weak: its Kane energy 2|p|²/m is 0.27 eV, as a mean over polarisations. That is summed over the 2 transitions within about 0.03 eV of the lowest. The first transition at that point whose mean Kane energy is 1 eV or more lies 0.51 eV higher.", "Some polarisation reaches 1 per μm at 3.60 eV, and at 4.09 eV all of them do, a spread of 0.49 eV. The first polarisation lies along b and the last at 3° from c, 90° apart.", "Up to 11 eV, the mean ε₂, smoothed by 0.1 eV, has 5 peaks, of which the lowest in energy and the most prominent are 5.1 at 5.4 eV, 1.9 at 6.5 eV, 1.7 at 9.1 eV and 2.3 at 10.6 eV."]}, "run_times": {"this_property": ["HSE06 single point with band energies (74 atoms, 12 k-points, bands at 6 k-points): 57 s on 32 vCPUs (Intel Xeon).", "r²SCAN+rVV10 single point with independent-particle optics (74 atoms, 30 k-points, 327 bands, k·p interpolation between the k-points): 74 s on 16 vCPUs (Intel Xeon).", "r²SCAN+rVV10 single point with independent-particle optics (74 atoms, 30 k-points, 1 k-point for the optics, 107 empty bands): 83 s on 16 vCPUs (Intel Xeon).", "Together these used 72 vCPU-minutes."]}}